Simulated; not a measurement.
{"formula": "Sc3Au4", "space_group": "I4/mmm", "property": "Mössbauer parameters", "of": {"nucleus": "197Au"}, "method": {"name": "r²SCAN", "program": "dft", "known_error": "Those of linear gold(I) were 11 to 38% too small, and those of square-planar gold(III) up to 1.9 mm/s off, most of all where the measured one is near zero. These runs use the DFT code's usual PAW data, as the ground state did."}, "notes": ["The hyperfine field rests on the calculated magnetic order, leaves out its orbital and dipolar parts, which can be as large, and isn't given as a value. It has hardly been tested at this nucleus, and may be several times off.", "Spin–orbit coupling is left out, which can move the gradients at and beside Au. In our tests it moved some heavy elements' by next to nothing, and Bi's in Bi₂Se₃ by over half.", "The gradients are those of the magnetic state, whose order, uneven filling of the orbitals or slight distortion can give a site a gradient or an asymmetry that the structure's symmetry forbids.", "The line was fitted to shifts from −1.47 to +2.45 mm/s, so one outside that range may be further off.", "The remaining notes are on the crystal's structure and ground state.", "r²SCAN can give a metal moments that are too large, or that the real one lacks, and can choose the wrong order."], "caution": "The crystal's structure or ground state is in some doubt; see the notes after the results.", "structure": {"cell": {"a": 3.57, "c": 21.14}, "sites": [["Sc", "2a", 0, 0, 0], ["Sc", "4e", 0, 0, 0.2978], ["Au", "4e", 0, 0, 0.1437], ["Au", "4e", 0, 0, 0.4332]], "relaxed_in": "r²SCAN", "starting_structure": "a calculated one from the Alexandria database"}, "values": {"sites": {"Au1": {"isomer_shift_mm_per_s": null, "quadrupole_splitting_mm_per_s": -2.17, "Vzz_1e21_V_per_m2": -20.4, "asymmetry": 0, "Vzz_axis": "along c (towards a neighbouring Sc)", "contact_hyperfine_field_T": null}, "Au2": {"isomer_shift_mm_per_s": null, "quadrupole_splitting_mm_per_s": -1.53, "Vzz_1e21_V_per_m2": -14.4, "asymmetry": 0, "Vzz_axis": "along c (along its bonds to Au and Sc)", "contact_hyperfine_field_T": null}}}, "ground_state": {"method": "r²SCAN", "program": "dft", "energy_above_hull_meV_per_atom": 82, "magnetic_order": "antiferromagnetic", "kind_of_order_is_decided_in_this_method": false}, "notes_on_the_results": {"notes": ["The parameters are for atoms at rest. Velocities are for the γ ray of 77.3 keV. The splitting has the sign of eQVzz, for the ground level's tabulated quadrupole moment Q of +547 mb (Stone, IAEA, INDC(NDS)-0833, 2021). A site's number counts its element's sites in the structure's order.", "At Au1 the isomer shift comes out as +5.29 mm/s.", "At Au1 the calculation gives a contact hyperfine field of size 12.2 T.", "At Au2 the isomer shift comes out as +4.40 mm/s.", "At Au2 the calculation gives a contact hyperfine field of size 6.7 T.", "By Löwdin's projections in the DFT code, Au1's d orbitals hold 9.62 electrons, and dxy + dx²−y² − (dxz + dyz)/2 − dz² is +0.02, with z along the axis of Vzz; Au2's d orbitals hold 9.65 electrons, and dxy + dx²−y² − (dxz + dyz)/2 − dz² is +0.03, with z along the axis of Vzz. These counts move charge from anions to cations, so they compare only between sites with like neighbours, and to about 0.03 electron. A positive imbalance makes Vzz more positive, but uneven p orbitals, which aren't counted, often outweigh it.", "The isomer shift is against a source in Pt, from the density at the nucleus by a straight line that is fitted to the measured shifts of 12 sites. It misses those by nearly a fifth of their range, so the shift isn't given as a value.", "The remaining notes are on the crystal's structure and ground state.", "The magnetic order is undecided, since the lowest states are too close to rank with confidence."]}, "run_times": {"this_property": ["r²SCAN single point with electric field gradients (14 atoms, 676 k-points, spin-polarised): 2.1 min on 16 vCPUs (Intel Xeon).", "r²SCAN single point with electric field gradients on a coarser k-mesh as a check (14 atoms, 392 k-points, spin-polarised): 2.0 min on 4 vCPUs (Intel Xeon).", "r²SCAN single point (14 atoms, 392 k-points, spin-polarised): 1.9 min on 16 vCPUs (Intel Xeon).", "Together these used 71 vCPU-minutes."]}}